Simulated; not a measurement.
{"formula": "Ca2ZnMoO6", "space_group": "P2_1/c", "property": "effective masses", "method": {"name": "r²SCAN without spin–orbit coupling or phonons, as the bare bands' conductivity masses, averaged over each edge's carriers at 300 K", "program": "The DFT code and BoltzTraP2 26.3.1", "known_error": "In our tests against HSE06 with spin–orbit coupling, r²SCAN's mean masses were 8% off for the electrons of 12 semiconductors and 13% off for the holes of nine, which were mostly too light."}, "notes": ["A carrier's mass is the harmonic mean over directions.", "The distance to the next band is the least at one k-point, among the states within 0.1 eV of the edge.", "Coordinates of k are in the reciprocal axes of the conventional cell.", "The remaining notes are on the crystal's structure and ground state.", "The gap in r²SCAN is typically 20 to 30% too narrow, by our tests."], "values": {"electron_mass_mₑ": 2.9, "electron_masses_by_direction_mₑ": {"along b": 2.0, "at 16° from c": 3.3, "at 16° from the normal to the bc plane": 4.3}, "electron_density_of_states_mass_mₑ": 3.4, "effective_density_of_conduction_states_at_300_K_per_cm3": 1.5e+20, "conduction_bottom_at": "Γ", "distance_to_the_next_conduction_band_eV": 0.0, "hole_mass_mₑ": 2.3, "hole_masses_by_direction_mₑ": {"at 3° from the normal to the ab plane": 1.7, "along b": 2.6, "at 3° from a": 2.9}, "hole_density_of_states_mass_mₑ": 3.3, "effective_density_of_valence_states_at_300_K_per_cm3": 1.5e+20, "valence_top_at": "zone-boundary point k = (0.5, 0, 0)", "distance_to_the_next_valence_band_eV": 0.0}, "structure": {"cell": {"a": 5.393, "b": 5.59, "c": 9.36, "beta": 124.9}, "sites": [["Ca", "4e", 0.2341, 0.0569, 0.7476], ["Zn", "2a", 0, 0, 0], ["Mo", "2d", 0.5, 0, 0.5], ["O", "4e", 0.1667, 0.1906, 0.4546], ["O", "4e", 0.2618, 0.716, 0.4483], ["O", "4e", 0.3533, 0.03, 0.2599]], "relaxed_in": "r²SCAN", "starting_structure": "a calculated one from the Alexandria database"}, "ground_state": {"method": "r²SCAN", "program": "dft", "energy_above_hull_meV_per_atom": 33, "magnetic_order": "none"}, "run_times": {"this_property": ["r²SCAN single point with band energies, 6 runs (20 atoms, 36 k-points): from 9 s (bands at 74 k-points) to 25 s (bands at 288 k-points) on 16 vCPUs (AMD EPYC), summing to 1.8 min.", "BoltzTraP2, band interpolation and Boltzmann transport (20 atoms, 11 bands, 634 irreducible k-points): 36 s on 4 vCPUs (AMD EPYC).", "Together these used 31 vCPU-minutes."]}}